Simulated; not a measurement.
{"formula": "BaSrCeZrO6", "space_group": "P-1", "property": "electric field gradients and quadrupole couplings", "method": {"name": "r²SCAN", "program": "dft", "known_error": "In our tests on 74 crystals, 83 quadrupole couplings of various elements lay typically 10% from the measured ones, and within 25% four times in five, though small ones can be far off."}, "notes": ["The gradients are for atoms at rest. Vzz is the tensor's principal value of largest size. A coupling is the size of eQVzz/h, for the isotope's tabulated quadrupole moment Q (Stone, IAEA, INDC(NDS)-0833, 2021). A site's number counts its element's sites in the structure's order.", "Spin–orbit coupling is left out, which can move the gradients at and beside Ce. In our tests it moved some heavy elements' by next to nothing, and Bi's in Bi₂Se₃ by over half.", "The remaining notes are on the crystal's structure and ground state.", "The gap in r²SCAN is typically 20 to 30% too narrow, by our tests."], "caution": "Some of these results are doubtful; see the notes after them.", "structure": {"cell": {"a": 6.021, "b": 6.04, "c": 8.517, "alpha": 90.22, "beta": 90.17, "gamma": 89.8}, "sites": [["Ba", "2i", 0.0056, 0.5212, 0.75], ["Sr", "2i", 0.4943, 0.0296, 0.7511], ["Ce", "1a", 0, 0, 0], ["Ce", "1h", 0.5, 0.5, 0.5], ["Zr", "1b", 0, 0, 0.5], ["Zr", "1e", 0.5, 0.5, 0], ["O", "2i", 0.0827, -0.0045, 0.2584], ["O", "2i", 0.2112, 0.2734, 0.5309], ["O", "2i", 0.2254, 0.2902, 0.9713], ["O", "2i", 0.2758, 0.7929, 0.5489], ["O", "2i", 0.2972, 0.7804, 0.9526], ["O", "2i", 0.436, 0.5412, 0.2415]], "relaxed_in": "r²SCAN", "starting_structure": "a calculated one from the Materials Project"}, "values": {"sites": {"Ba": {"Vzz_1e21_V_per_m2": -4.72, "asymmetry": 0.72, "isotope": "137Ba", "quadrupole_coupling_size_MHz": 27.0, "highest_NQR_line_MHz": 14.6}, "Sr": {"Vzz_1e21_V_per_m2": -6.79, "asymmetry": 0.26, "isotope": "87Sr", "quadrupole_coupling_size_MHz": 50.1, "highest_NQR_line_MHz": 8.3}, "Ce1": {"Vzz_1e21_V_per_m2": -5.36, "asymmetry": 0.79}, "Ce2": {"Vzz_1e21_V_per_m2": -5.16, "asymmetry": 0.56}, "Zr1": {"Vzz_1e21_V_per_m2": -2.21, "asymmetry": 0.37, "isotope": "91Zr", "quadrupole_coupling_size_MHz": 9.42, "highest_NQR_line_MHz": 2.75}, "Zr2": {"Vzz_1e21_V_per_m2": -2.38, "asymmetry": 0.31, "isotope": "91Zr", "quadrupole_coupling_size_MHz": 10.1, "highest_NQR_line_MHz": 2.98}, "O1": {"Vzz_1e21_V_per_m2": -0.89, "asymmetry": 0.82, "Vzz_axis": "towards a neighbouring Ce", "isotope": "17O", "quadrupole_coupling_size_MHz": 0.549, "highest_NQR_line_MHz": 0.15}, "O2": {"Vzz_1e21_V_per_m2": 1.32, "asymmetry": 0.61, "Vzz_axis": "at 87° to its shortest bond (to Zr)", "isotope": "17O", "quadrupole_coupling_size_MHz": 0.817, "highest_NQR_line_MHz": 0.231}, "O3": {"Vzz_1e21_V_per_m2": 1.31, "asymmetry": 0.63, "Vzz_axis": "at 90° to its shortest bond (to Zr)", "isotope": "17O", "quadrupole_coupling_size_MHz": 0.809, "highest_NQR_line_MHz": 0.228}, "O4": {"Vzz_1e21_V_per_m2": -0.97, "asymmetry": 0.7, "Vzz_axis": "at 16° to its shortest bond (to Zr)", "isotope": "17O", "quadrupole_coupling_size_MHz": 0.598, "highest_NQR_line_MHz": 0.166}, "O5": {"Vzz_1e21_V_per_m2": -0.84, "asymmetry": 0.96, "Vzz_axis": "towards a neighbouring Ce", "isotope": "17O", "quadrupole_coupling_size_MHz": 0.519, "highest_NQR_line_MHz": 0.138}, "O6": {"Vzz_1e21_V_per_m2": 0.89, "asymmetry": 0.65, "Vzz_axis": "at 84° to its shortest bond (to Zr)", "isotope": "17O", "quadrupole_coupling_size_MHz": 0.552, "highest_NQR_line_MHz": 0.155}}}, "ground_state": {"method": "r²SCAN", "program": "dft", "energy_above_hull_meV_per_atom": 37, "magnetic_order": "none"}, "notes_on_the_results": {"notes": ["By Löwdin's projections, O2's p orbital along the axis of Vzz holds 1.65 electrons, and the two across it 1.64 each on average; O3's p orbital along the axis of Vzz holds 1.65 electrons, and the two across it 1.64 each on average; O4's p orbital along the axis of Vzz holds 1.62 electrons, and the two across it 1.66 each on average. These counts move charge from anions to cations, so they compare only between sites with like neighbours, and to about 0.03 electron. In our tests an imbalance of under 0.2 electron followed the gradient poorly.", "Where the asymmetry is near 1, Vzz's sign and axis say little.", "The remaining notes are on the crystal's structure and ground state.", "Learned potentials relaxed some other structures of this formula and put them higher, and DFT didn't calculate them, so one may still be lower."]}, "run_times": {"this_property": ["r²SCAN single point with electric field gradients (20 atoms, 108 k-points): 18 s on 16 vCPUs (Intel Xeon).", "r²SCAN single point (20 atoms, 108 k-points): 25 s on 16 vCPUs (Intel Xeon).", "Together these used 11 vCPU-minutes."]}}